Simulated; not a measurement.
{"material": "amorphous MgTiO₃ on GaN", "family": "amorphous insulators on GaN and silicon carbide", "design": {"channel": "GaN", "host": "Mg", "guest": "Ti", "share": 0.5, "nitrogen": 0}, "what": "one cell of amorphous MgTiO₃", "formula": "Mg23Ti23O69", "method": "Quenched from the melt with the learned potential PET-MAD, which also gave the vibrations, and relaxed with its cell in r²SCAN (our DFT code). The gap with vibrations is from one snapshot, so its difference from the gap at rest is noisy. A gap is at Γ. It passes over one filled level for every 20 anions, and up to as many empty ones that are spread over fewer than ten atoms. The optical permittivity is from r²SCAN in VASP.", "check_against_measurements": {"summary": "Barriers for holes were compared with 18 photoemission values from three groups, mostly of simple oxides on GaN. A change of insulator within one group's values was 0.63 eV off, against 1.03 eV for predicting no change, but among the metal oxides alone it was hardly better than predicting no change. Barriers for electrons failed the same check (1.6 eV off, no better than no change), and oxynitrides, the interface's own dipole and the other properties are unchecked.", "properties": {"barrier for holes": {"bar": "missed, with an error in a change of 0.63 eV, where 0.5 was allowed and predicting no change gives 1.03", "least_change_taken_as_resolved": "0.65 eV"}}, "failed": {"barrier for electrons": "an error in a change of 1.63 eV, against a bar of 0.50 and 1.60 for predicting no change"}}, "known_limit": "Against 12 measured cases on GaN and SiC, ten of this method's conduction edges were within about 0.8 eV, as often high as low. MgO's was about 3 eV too low, and that of an oxide of Al and Ti 1.5 eV too high. So a change in the barrier for electrons between insulators was no better than predicting none.", "caveats": ["By our own rule, a cell is partly crystallised if its cations' strongest Bragg peak is over half a perfect crystal's. Glassy ones have 0.15 to 0.4 of it, and some lie between.", "The hybrid's gaps of these glasses can miss those of real films by about 2 eV either way. Silica's is 9.9 eV against a measured 8.9 (Afanas'ev and Stesmans, 2000), and MgO's barriers on GaN are 2.3 eV for holes and 0.1 for electrons, against a measured 1.2 and 2.8 (Supardan and colleagues, 2019)."], "quench_ps": 14.7, "partly_crystallised": false, "density_g_cm3": 3.336, "optical_permittivity_zz": 3.802, "gap_ev": {"r2scan": 3.343, "hse06": 4.558, "dielectric_dependent_pbe0": 5.454, "dielectric_dependent_pbe0_with_vibrations": 5.309}, "cations": {"Mg": {"anions_around": 5.043, "median_bond_angstrom": 2.059}, "Ti": {"anions_around": 5.217, "median_bond_angstrom": 1.909}}, "largest_force_left_ev_angstrom": 0.021, "structure_from_learned_potential": {"lattice_angstrom": [[11.181, 0.0, 0.0], [0.0, 11.181, 0.0], [0.0, 0.0, 11.181]], "sites_fractional": [["O", 0.9326, 0.2059, 0.6178], ["O", 0.6643, 0.3116, 0.6235], ["O", 0.0215, 0.7313, 0.5101], ["O", 0.6491, 0.8834, 0.7269], ["Mg", 0.5352, 0.898, 0.0883], ["Mg", 0.9682, 0.8344, 0.6635], ["Mg", 0.2294, 0.332, 0.5366], ["Mg", 0.3361, 0.3815, 0.0506], ["O", 0.2675, 0.3735, 0.2269], ["Ti", 0.3564, 0.722, 0.9059], ["O", 0.2568, 0.1077, 0.2381], ["Ti", 0.8971, 0.1155, 0.7647], ["Ti", 0.4813, 0.8771, 0.6776], ["O", 0.8086, 0.7614, 0.5816], ["Mg", 0.437, 0.3249, 0.3038], ["Ti", 0.6752, 0.3172, 0.7804], ["Mg", 0.4279, 0.5794, 0.4843], ["O", 0.0081, 0.3708, 0.2258], ["O", 0.9186, 0.7452, 0.2627], ["Mg", 0.0906, 0.4845, 0.1038], ["O", 0.1869, 0.4245, 0.9621], ["Mg", 0.594, 0.4352, 0.0631], ["O", 0.361, 0.5564, 0.8273], ["Mg", 0.0028, 0.1443, 0.0079], ["O", 0.6008, 0.7747, 0.1994], ["O", 0.6887, 0.8875, 0.9901], ["Mg", 0.0897, 0.5744, 0.575], ["Ti", 0.8588, 0.3082, 0.2005], ["O", 0.8884, 0.7204, 0.8003], ["O", 0.1624, 0.3883, 0.7183], ["O", 0.6243, 0.5414, 0.2033], ["O", 0.3733, 0.2697, 0.6442], ["O", 0.5392, 0.2199, 0.8413], ["Mg", 0.8235, 0.5963, 0.6696], ["O", 0.8631, 0.9784, 0.664], ["O", 0.1031, 0.9569, 0.5961], ["O", 0.3349, 0.2277, 0.9327], ["O", 0.5798, 0.3934, 0.3918], ["O", 0.8274, 0.9397, 0.1701], ["Ti", 0.788, 0.0029, 0.3179], ["Ti", 0.2836, 0.9493, 0.2652], ["Ti", 0.3918, 0.173, 0.765], ["O", 0.5473, 0.8894, 0.5252], ["Ti", 0.8189, 0.5073, 0.955], ["O", 0.4514, 0.0265, 0.7211], ["O", 0.3125, 0.8568, 0.6278], ["O", 0.9765, 0.5508, 0.9761], ["O", 0.5996, 0.4432, 0.878], ["Ti", 0.2346, 0.5353, 0.352], ["O", 0.1381, 0.2184, 0.4191], ["Ti", 0.5322, 0.5627, 0.7678], ["Mg", 0.7154, 0.7684, 0.8544], ["Ti", 0.5115, 0.1757, 0.0084], ["O", 0.686, 0.0651, 0.504], ["O", 0.8267, 0.5715, 0.3988], ["O", 0.5873, 0.6395, 0.4339], ["O", 0.2999, 0.8765, 0.8726], ["O", 0.4888, 0.297, 0.1198], ["Ti", 0.5408, 0.0508, 0.4115], ["Mg", 0.035, 0.1005, 0.5045], ["O", 0.761, 0.1794, 0.8005], ["Ti", 0.021, 0.6961, 0.8865], ["O", 0.6744, 0.6294, 0.748], ["Mg", 0.7727, 0.7652, 0.1365], ["O", 0.8207, 0.4238, 0.8078], ["O", 0.4349, 0.9299, 0.3293], ["O", 0.2284, 0.1086, 0.7558], ["O", 0.1457, 0.5983, 0.228], ["Ti", 0.2089, 0.9475, 0.7231], ["O", 0.0862, 0.8548, 0.8068], ["O", 0.4383, 0.525, 0.0635], ["O", 0.3892, 0.6251, 0.2929], ["Ti", 0.7789, 0.0184, 0.0304], ["Mg", 0.9697, 0.3587, 0.7128], ["O", 0.0966, 0.6148, 0.7499], ["O", 0.8999, 0.0826, 0.3942], ["Mg", 0.5017, 0.3395, 0.5425], ["O", 0.1176, 0.4581, 0.4413], ["O", 0.7807, 0.401, 0.0776], ["O", 0.8768, 0.1659, 0.1328], ["O", 0.7476, 0.6449, 0.9958], ["Mg", 0.1712, 0.2592, 0.8576], ["Mg", 0.5721, 0.8006, 0.3692], ["Ti", 0.1588, 0.8787, 0.9763], ["Mg", 0.9435, 0.4338, 0.4227], ["Mg", 0.2676, 0.1112, 0.0569], ["Mg", 0.7846, 0.2154, 0.508], ["O", 0.4383, 0.757, 0.0394], ["O", 0.2334, 0.8697, 0.1274], ["O", 0.496, 0.5019, 0.6289], ["Ti", 0.7285, 0.9096, 0.5879], ["Mg", 0.0878, 0.7663, 0.2093], ["O", 0.1684, 0.8783, 0.347], ["O", 0.2002, 0.6737, 0.941], ["Ti", 0.1572, 0.2548, 0.2549], ["O", 0.022, 0.7922, 0.0273], ["O", 0.4652, 0.1861, 0.4203], ["O", 0.895, 0.0268, 0.9197], ["O", 0.7552, 0.8597, 0.398], ["O", 0.9361, 0.4845, 0.5955], ["Mg", 0.1889, 0.8078, 0.5024], ["Ti", 0.2057, 0.5133, 0.8257], ["O", 0.0019, 0.2253, 0.8453], ["O", 0.1313, 0.2273, 0.0934], ["O", 0.4743, 0.7377, 0.7814], ["Ti", 0.8806, 0.7265, 0.4178], ["O", 0.2535, 0.6406, 0.4853], ["O", 0.3518, 0.4215, 0.4384], ["Ti", 0.6655, 0.521, 0.3595], ["Ti", 0.4846, 0.6413, 0.166], ["O", 0.8135, 0.3226, 0.3582], ["O", 0.6355, 0.0576, 0.2777], ["O", 0.435, 0.0414, 0.0565], ["O", 0.6633, 0.1343, 0.0313], ["O", 0.1355, 0.0323, 0.975]]}, "structure_after_r2scan": {"lattice_angstrom": [[11.491, -0.033, -0.107], [-0.033, 11.049, -0.127], [-0.107, -0.127, 10.838]], "sites_fractional": [["O", 0.9281, 0.2021, 0.6186], ["O", 0.6705, 0.3081, 0.6201], ["O", 0.0241, 0.7231, 0.501], ["O", 0.6513, 0.8802, 0.7319], ["Mg", 0.5349, 0.917, 0.1136], ["Mg", 0.9728, 0.8294, 0.6628], ["Mg", 0.2344, 0.3246, 0.5382], ["Mg", 0.3382, 0.3968, 0.0397], ["O", 0.2421, 0.3996, 0.2003], ["Ti", 0.3596, 0.7056, 0.9226], ["O", 0.3042, 0.1607, 0.2533], ["Ti", 0.8949, 0.1159, 0.7683], ["Ti", 0.482, 0.8729, 0.686], ["O", 0.8179, 0.7528, 0.5883], ["Mg", 0.4318, 0.2958, 0.2995], ["Ti", 0.6808, 0.3189, 0.7815], ["Mg", 0.4248, 0.5664, 0.4736], ["O", 0.9991, 0.3745, 0.2167], ["O", 0.9094, 0.749, 0.2597], ["Mg", 0.0984, 0.4861, 0.1069], ["O", 0.1809, 0.4148, 0.9538], ["Mg", 0.5931, 0.4506, 0.0516], ["O", 0.3531, 0.5509, 0.8111], ["Mg", 0.0091, 0.1295, 0.0074], ["O", 0.5972, 0.7763, 0.2082], ["O", 0.6813, 0.894, 0.997], ["Mg", 0.089, 0.5645, 0.5696], ["Ti", 0.8559, 0.3092, 0.1878], ["O", 0.8871, 0.7102, 0.8193], ["O", 0.1568, 0.3819, 0.7038], ["O", 0.6109, 0.5445, 0.2015], ["O", 0.3789, 0.2783, 0.649], ["O", 0.5444, 0.22, 0.8401], ["Mg", 0.823, 0.5867, 0.6761], ["O", 0.8659, 0.9732, 0.6643], ["O", 0.0997, 0.9474, 0.5976], ["O", 0.3328, 0.2326, 0.9265], ["O", 0.5747, 0.3772, 0.3818], ["O", 0.8212, 0.9465, 0.1734], ["Ti", 0.778, 0.9973, 0.3276], ["Ti", 0.2787, 0.99, 0.2856], ["Ti", 0.3956, 0.1761, 0.7664], ["O", 0.5471, 0.8816, 0.5275], ["Ti", 0.8279, 0.5205, 0.9587], ["O", 0.4587, 0.0241, 0.7259], ["O", 0.3151, 0.8585, 0.6241], ["O", 0.9791, 0.5601, 0.9933], ["O", 0.596, 0.4427, 0.8692], ["Ti", 0.2292, 0.5331, 0.3431], ["O", 0.1413, 0.2011, 0.424], ["Ti", 0.5309, 0.5634, 0.7638], ["Mg", 0.7123, 0.7666, 0.8602], ["Ti", 0.5198, 0.1863, 0.0097], ["O", 0.6919, 0.0554, 0.5025], ["O", 0.8217, 0.5645, 0.3842], ["O", 0.5888, 0.6214, 0.44], ["O", 0.3008, 0.8659, 0.8713], ["O", 0.4842, 0.3179, 0.1136], ["Ti", 0.5395, 0.0371, 0.4211], ["Mg", 0.0307, 0.0921, 0.5057], ["O", 0.764, 0.1817, 0.8134], ["Ti", 0.0286, 0.7017, 0.8926], ["O", 0.6708, 0.6281, 0.7417], ["Mg", 0.7621, 0.772, 0.1411], ["O", 0.8226, 0.4317, 0.8059], ["O", 0.4187, 0.9365, 0.3338], ["O", 0.2391, 0.1093, 0.7296], ["O", 0.1392, 0.6152, 0.234], ["Ti", 0.2127, 0.9452, 0.7218], ["O", 0.0894, 0.8447, 0.8085], ["O", 0.4374, 0.5535, 0.0328], ["O", 0.3855, 0.6212, 0.2931], ["Ti", 0.7761, 0.0268, 0.029], ["Mg", 0.9706, 0.3589, 0.7098], ["O", 0.0878, 0.6074, 0.7522], ["O", 0.8934, 0.0829, 0.3944], ["Mg", 0.5078, 0.3316, 0.5425], ["O", 0.1159, 0.4436, 0.4257], ["O", 0.7765, 0.4078, 0.0708], ["O", 0.8787, 0.1663, 0.117], ["O", 0.74, 0.6471, 0.003], ["Mg", 0.1716, 0.246, 0.841], ["Mg", 0.5884, 0.7827, 0.3837], ["Ti", 0.1736, 0.893, 0.9754], ["Mg", 0.9414, 0.4316, 0.4088], ["Mg", 0.2773, 0.1149, 0.0611], ["Mg", 0.7866, 0.2128, 0.5029], ["O", 0.4204, 0.7789, 0.0638], ["O", 0.2463, 0.9421, 0.1273], ["O", 0.4941, 0.497, 0.6216], ["Ti", 0.7333, 0.9013, 0.5945], ["Mg", 0.0735, 0.7786, 0.2208], ["O", 0.1642, 0.8948, 0.3449], ["O", 0.2062, 0.6626, 0.9478], ["Ti", 0.1605, 0.2654, 0.2667], ["O", 0.0478, 0.8064, 0.0391], ["O", 0.4738, 0.1752, 0.4413], ["O", 0.8951, 0.0168, 0.9184], ["O", 0.755, 0.8483, 0.404], ["O", 0.9348, 0.4811, 0.5868], ["Mg", 0.1898, 0.8019, 0.4952], ["Ti", 0.2023, 0.5088, 0.8199], ["O", 0.0035, 0.2233, 0.8477], ["O", 0.1221, 0.1849, 0.13], ["O", 0.4767, 0.7358, 0.7967], ["Ti", 0.8797, 0.7163, 0.4172], ["O", 0.2504, 0.6301, 0.4897], ["O", 0.3454, 0.4057, 0.4228], ["Ti", 0.6616, 0.5047, 0.3545], ["Ti", 0.4789, 0.6537, 0.1687], ["O", 0.8078, 0.3197, 0.3495], ["O", 0.6215, 0.0326, 0.2756], ["O", 0.4439, 0.0541, 0.0503], ["O", 0.6655, 0.1472, 0.0474], ["O", 0.151, 0.0467, 0.938]]}, "run_times": ["r²SCAN and HSE06 on the channel's crystal in our DFT code (4 atoms): 11 s on 16 vCPUs (Intel Xeon).", "melt, quench and vibrations of the glass with PET-MAD, 6 runs (115 atoms): 2,374 to 3,459 s each on 4 vCPUs (AMD EPYC).", "r²SCAN relaxation of the glass in our DFT code, 6 runs (115 atoms): 113 to 442 s each on 16 vCPUs (AMD EPYC, Intel Xeon).", "levels of the glass in our DFT code, once with HSE06 and twice with dielectric-dependent PBE0, 6 runs (115 atoms): 313 to 863 s each on 16 vCPUs (AMD EPYC, Intel Xeon).", "melt and quench of the insulator on the channel with PET-MAD, 10 runs (297 atoms): 1,488 to 5,029 s each on 16 vCPUs (AMD EPYC, Intel Xeon).", "r²SCAN relaxation of the stack in our DFT code, 10 runs (387 atoms): 340 to 1,315 s each on 16 vCPUs (AMD EPYC, Intel Xeon)."]}